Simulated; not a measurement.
{"material": "amorphous SiO₂/largely crystalline HfO₂ with an oxide layer of U, at 3.6×10¹⁴ cations/cm²", "family": "thinner and thicker dipole layers between amorphous silica and largely crystalline hafnia", "design": {"dopant": "U", "codopant": null, "share": 50, "cations": 4}, "added_cations_1e14_per_cm2": {"U": 3.63}, "method": "Learned potentials made this structure. NEP89 quenched the two films, and PET-MAD relaxed them, and then, with every mass set to 25 u, melted the middle of the stack at 5000 K, held it at 3200 K for 4.5 ps, cooled it to 1400 K in 9 ps and then to 100 K, and relaxed it. r²SCAN at 500 eV (PAW, Γ point, dipole correction) then relaxed it for up to 12 steps, towards 0.12 eV/Å. Atoms tagged 0 stayed where the potentials put them, and those tagged 2 moved as one body. The undoped stacks' and crystalline oxides' values were calculated beforehand in the DFT code, with the same PAW files. A threshold shift is the vacuum step of a blank, which is the same stack with a layer of HfO₂, less this stack's. The blank's layer has as many cations as this one. What HSE06 adds to the blank is taken from a blank with eight. No cell was tested for whether bonds still join the silica to the hafnia.", "check_against_measurements": "At this dose the method failed its check. With La, Al and Y, mean shifts from the blank were 0.165 V off, where predicting no shift gives 0.166, though the three came out in the measured order. From the stack with no layer, which wasn't the check's zero, they were 0.05 V off. The measured values were interpolated or scaled from other doses, and the other elements and quantities are unchecked at this one. No measured shift was compared for U.", "limits": "There is no silicon channel, gate metal or fixed charge, and the layer was put at the interface by hand. The potentials have no explicit long-range electrostatics. PET-MAD's energies favour large dipoles more than r²SCAN's do, so it probably exaggerates differences between layers. The slab's free faces can set its gap. The melt's height is fixed by an assumed volume for each oxide, which the added thickness mostly repeats.", "note": "This is one small glass. Its step scatters from glass to glass by 0.6 to 1.2 V, depending on the layer, so only the mean of many is a prediction. A state's shares are as the DFT code divides it among the atoms, and another division would give other shares.", "zero_of_the_shifts": "The blank only adds HfO₂ to HfO₂, which should shift nothing, yet its vacuum step lies 0.21 ± 0.05 V from that of the stack with no layer, for an unknown cause. So the zero of these shifts is unsure by about that much, and those from the blank were mostly more negative than the measured ones.", "threshold_shift_of_all_cells_V": {"mean": -0.295, "standard_error": 0.068, "cells": 122, "mean_from_the_stack_with_no_layer": -0.094}, "r2SCAN": {"vacuum_step_hafnia_less_silica_eV": -1.481, "slab_gap_eV": 1.594, "highest_filled_state_shares": {"O": 0.96, "Si": 0.0, "Hf": 0.04, "U": 0.0}, "lowest_empty_state_shares": {"O": 0.09, "Si": 0.0, "Hf": 0.01, "U": 0.9}, "threshold_shift_V": -0.398, "largest_force_left_eV_per_angstrom": 0.109, "dopants": {"U": {"effective_coordination_number": 4.48, "oxygen_bond_angstrom": 2.029, "share_of_its_oxygens_on_Si": 0.29, "share_of_its_oxygens_on_Hf": 0.53}}, "Si_O_Si_bridges": 41, "oxygens_on_one_Si": 14, "O_O_bonds": 0}, "structure_from_the_learned_potentials": {"cell_angstrom": [10.5, 10.5, 29.0], "elements": "O Si Si O O Si Si O O Si O O O O O O Si Si O O O O O Si O O O O O Si O O Si Si Si O O O O O Si O Si O O Si O Si O O O O O O Si Si Si O Si O Si O O O O O Si Si Si O O O O O Hf O O O O O Hf O Hf O Hf O O O O Hf O O O O O Hf O Hf Hf O Hf O O Hf Hf O O O O Hf O O Hf O O Hf Hf O Hf Hf O Hf Hf O O O Hf O O O O Hf O Hf O O Hf Hf O O O O O O U U O O U O O O O O O O O O U O", "tags": "1000100101101101111100110000111110100111001011001001100111001011001001112222122121212212112222211222212112121122122112121111112121122112221111111111111111111111", "positions_angstrom": [[2.16, 4.697, 10.371], [0.858, 0.258, 6.81], [0.683, 7.931, 6.462], [0.767, 7.976, 8.092], [7.653, 7.007, 14.301], [5.648, 7.048, 6.717], [1.409, 3.101, 6.875], [6.158, 4.156, 12.021], [6.904, 7.275, 5.664], [3.012, 1.697, 12.325], [0.196, 9.636, 12.287], [8.52, 2.298, 8.338], [4.573, 2.094, 12.642], [5.715, 10.273, 12.145], [2.857, 6.079, 8.182], [2.642, 0.136, 12.472], [3.434, 7.689, 16.825], [5.616, 9.653, 13.655], [8.996, 7.777, 11.422], [1.915, 8.955, 10.427], [10.346, 3.455, 6.617], [1.143, 9.414, 5.928], [4.547, 5.562, 13.132], [9.453, 9.307, 11.304], [4.306, 6.373, 6.061], [8.108, 4.556, 7.116], [7.948, 8.412, 7.749], [8.141, 2.042, 5.864], [8.228, 10.312, 11.553], [7.679, 2.612, 9.714], [8.749, 5.288, 11.932], [2.903, 4.691, 16.556], [5.446, 5.629, 11.767], [8.178, 8.204, 6.128], [6.747, 0.003, 10.936], [1.36, 10.481, 8.333], [1.685, 6.778, 5.934], [2.646, 2.028, 10.776], [6.426, 9.416, 9.762], [2.264, 8.053, 12.872], [8.206, 0.493, 6.418], [6.148, 6.028, 7.865], [9.069, 3.747, 12.217], [6.993, 0.261, 7.513], [1.846, 5.308, 13.992], [1.782, 9.319, 12.033], [1.627, 2.932, 8.462], [8.802, 3.104, 6.941], [9.94, 9.517, 9.777], [5.395, 8.51, 7.446], [6.852, 3.969, 9.367], [8.715, 2.844, 10.923], [4.477, 6.01, 10.5], [9.749, 0.4, 6.932], [2.838, 5.842, 6.588], [2.549, 3.22, 9.726], [8.158, 6.471, 11.05], [6.623, 6.705, 11.527], [6.639, 9.308, 8.181], [1.596, 1.596, 6.242], [1.168, 3.871, 13.54], [2.412, 4.269, 6.302], [6.552, 4.526, 15.133], [6.663, 1.451, 10.211], [9.667, 7.594, 5.939], [8.064, 9.692, 5.423], [3.434, 5.317, 9.506], [0.899, 9.18, 9.183], [7.376, 5.182, 8.433], [8.257, 6.107, 9.451], [0.189, 3.724, 12.284], [3.969, 3.798, 9.105], [4.503, 6.563, 21.766], [4.173, 8.312, 23.576], [3.025, 10.063, 23.15], [6.982, 4.813, 23.53], [3.315, 6.896, 18.268], [9.426, 8.316, 23.574], [7.025, 10.066, 21.571], [8.064, 4.84, 19.759], [0.361, 1.313, 22.044], [2.624, 2.196, 17.678], [5.618, 4.812, 22.052], [5.663, 0.467, 17.322], [3.028, 3.062, 23.148], [1.73, 4.818, 23.526], [2.898, 4.516, 19.403], [7.031, 6.557, 21.569], [4.53, 2.713, 15.305], [5.384, 10.26, 19.201], [4.501, 3.063, 21.757], [4.499, 10.066, 21.766], [9.752, 6.566, 21.761], [1.728, 1.313, 23.516], [9.425, 4.818, 23.577], [9.947, 8.604, 18.046], [5.178, 3.144, 18.127], [8.281, 6.563, 23.154], [5.616, 1.315, 22.055], [9.423, 1.309, 23.572], [8.279, 3.064, 23.159], [3.743, 0.736, 19.513], [1.775, 3.067, 21.564], [2.666, 2.444, 19.678], [3.394, 6.965, 14.04], [7.031, 3.064, 21.572], [6.278, 1.34, 19.942], [9.751, 3.067, 21.768], [0.708, 10.041, 17.755], [8.756, 3.182, 15.703], [9.745, 10.063, 21.756], [6.984, 8.313, 23.522], [0.714, 1.477, 17.446], [1.775, 10.06, 21.563], [1.78, 6.562, 21.564], [4.261, 4.863, 17.98], [6.896, 6.565, 19.509], [4.17, 1.318, 23.576], [6.801, 3.22, 19.301], [3.027, 6.562, 23.152], [6.153, 5.907, 17.666], [9.441, 4.956, 18.313], [1.64, 6.401, 19.464], [5.599, 4.93, 19.926], [9.625, 1.378, 16.152], [0.836, 1.729, 19.529], [0.366, 4.817, 22.049], [2.244, 2.684, 13.352], [1.732, 8.315, 23.521], [2.19, 7.295, 15.796], [0.498, 8.047, 19.813], [8.279, 10.062, 23.152], [6.982, 1.317, 23.531], [1.148, 5.237, 16.072], [5.796, 8.317, 19.843], [4.172, 4.809, 23.571], [0.365, 8.317, 22.046], [5.614, 8.314, 22.052], [8.431, 10.099, 18.096], [0.31, 4.985, 19.909], [0.256, 3.705, 17.331], [7.216, 1.771, 15.472], [8.158, 3.23, 17.802], [4.923, 8.222, 13.616], [7.889, 10.325, 16.164], [3.856, 0.837, 16.394], [0.5, 6.441, 17.689], [4.582, 6.948, 15.901], [7.046, 6.689, 15.951], [6.672, 8.516, 16.696], [8.507, 7.02, 18.425], [7.128, 9.789, 14.313], [4.701, 0.077, 14.662], [9.206, 8.748, 16.12], [3.663, 9.249, 17.164], [8.883, 5.275, 16.268], [8.355, 3.234, 13.589], [0.245, 3.704, 14.879], [5.716, 3.277, 13.883], [2.083, 0.827, 15.749]]}, "structure_after_r2SCAN": {"cell_angstrom": [10.5, 10.5, 29.0], "elements": "O Si Si O O Si Si O O Si O O O O O O Si Si O O O O O Si O O O O O Si O O Si Si Si O O O O O Si O Si O O Si O Si O O O O O O Si Si Si O Si O Si O O O O O Si Si Si O O O O O Hf O O O O O Hf O Hf O Hf O O O O Hf O O O O O Hf O Hf Hf O Hf O O Hf Hf O O O O Hf O O Hf O O Hf Hf O Hf Hf O Hf Hf O O O Hf O O O O Hf O Hf O O Hf Hf O O O O O O U U O O U O O O O O O O O O U O", "tags": "1000100101101101111100110000111110100111001011001001100111001011001001112222122121212212112222211222212112121122122112121111112121122112221111111111111111111111", "positions_angstrom": [[2.182, 4.674, 10.374], [0.858, 0.258, 6.81], [0.683, 7.931, 6.462], [0.767, 7.976, 8.092], [7.582, 7.0, 14.229], [5.648, 7.048, 6.717], [1.409, 3.101, 6.875], [6.165, 4.13, 11.966], [6.904, 7.275, 5.664], [3.024, 1.657, 12.276], [0.184, 9.638, 12.289], [8.52, 2.298, 8.338], [4.58, 2.079, 12.582], [5.661, 10.244, 12.086], [2.857, 6.079, 8.182], [2.652, 0.1, 12.449], [3.337, 7.673, 16.712], [5.552, 9.633, 13.592], [8.991, 7.781, 11.43], [1.913, 8.942, 10.421], [10.346, 3.455, 6.617], [1.143, 9.414, 5.928], [4.572, 5.495, 13.113], [9.442, 9.313, 11.298], [4.306, 6.373, 6.061], [8.108, 4.556, 7.116], [7.948, 8.412, 7.749], [8.141, 2.042, 5.864], [8.21, 10.313, 11.555], [7.655, 2.598, 9.692], [8.779, 5.281, 11.925], [2.736, 4.673, 16.485], [5.456, 5.608, 11.734], [8.178, 8.204, 6.128], [6.735, -0.01, 10.915], [1.36, 10.481, 8.333], [1.685, 6.778, 5.934], [2.663, 1.994, 10.734], [6.443, 9.384, 9.762], [2.228, 8.014, 12.835], [8.206, 0.493, 6.418], [6.148, 6.028, 7.865], [9.06, 3.725, 12.167], [6.993, 0.261, 7.513], [1.802, 5.26, 13.894], [1.763, 9.3, 12.018], [1.627, 2.932, 8.462], [8.802, 3.104, 6.941], [9.939, 9.521, 9.779], [5.395, 8.51, 7.446], [6.852, 3.969, 9.367], [8.687, 2.814, 10.901], [4.479, 6.006, 10.49], [9.749, 0.4, 6.932], [2.838, 5.842, 6.588], [2.57, 3.206, 9.707], [8.174, 6.466, 11.044], [6.636, 6.68, 11.526], [6.639, 9.308, 8.181], [1.596, 1.596, 6.242], [1.157, 3.806, 13.464], [2.412, 4.269, 6.302], [6.572, 4.48, 15.088], [6.64, 1.436, 10.188], [9.667, 7.594, 5.939], [8.064, 9.692, 5.423], [3.437, 5.308, 9.493], [0.899, 9.18, 9.183], [7.376, 5.182, 8.433], [8.264, 6.101, 9.45], [0.18, 3.646, 12.214], [3.981, 3.797, 9.084], [4.397, 6.573, 21.645], [4.067, 8.322, 23.456], [2.918, 10.073, 23.03], [6.876, 4.823, 23.41], [3.217, 6.922, 18.176], [9.32, 8.326, 23.453], [6.919, 10.076, 21.451], [7.968, 4.852, 19.661], [0.255, 1.323, 21.924], [2.528, 2.179, 17.562], [5.512, 4.822, 21.932], [5.607, 0.46, 17.245], [2.922, 3.073, 23.028], [1.624, 4.828, 23.406], [2.811, 4.518, 19.265], [6.924, 6.567, 21.449], [4.489, 2.752, 15.208], [5.338, 10.267, 19.143], [4.395, 3.073, 21.637], [4.393, 10.076, 21.646], [9.646, 6.577, 21.64], [1.622, 1.323, 23.396], [9.319, 4.828, 23.457], [9.857, 8.601, 17.967], [5.045, 3.156, 18.021], [8.175, 6.573, 23.033], [5.51, 1.325, 21.935], [9.317, 1.319, 23.452], [8.173, 3.074, 23.038], [3.683, 0.752, 19.36], [1.669, 3.077, 21.444], [2.593, 2.471, 19.574], [3.344, 6.897, 13.973], [6.925, 3.074, 21.452], [6.204, 1.372, 19.822], [9.645, 3.077, 21.648], [0.628, 10.007, 17.605], [8.735, 3.19, 15.635], [9.639, 10.073, 21.635], [6.878, 8.323, 23.402], [0.632, 1.454, 17.375], [1.669, 10.07, 21.443], [1.674, 6.573, 21.444], [4.174, 4.894, 17.824], [6.791, 6.564, 19.401], [4.064, 1.328, 23.456], [6.686, 3.246, 19.186], [2.921, 6.572, 23.031], [6.1, 5.892, 17.555], [9.359, 4.946, 18.238], [1.555, 6.395, 19.356], [5.488, 4.952, 19.798], [9.509, 1.329, 16.088], [0.759, 1.729, 19.41], [0.26, 4.827, 21.929], [2.245, 2.634, 13.302], [1.626, 8.325, 23.4], [2.089, 7.282, 15.688], [0.373, 8.037, 19.698], [8.173, 10.072, 23.032], [6.875, 1.327, 23.411], [1.01, 5.245, 15.947], [5.702, 8.306, 19.726], [4.066, 4.819, 23.451], [0.259, 8.327, 21.925], [5.507, 8.324, 21.932], [8.323, 10.042, 18.024], [0.225, 4.974, 19.787], [0.092, 3.638, 17.21], [7.147, 1.739, 15.367], [8.033, 3.273, 17.676], [4.855, 8.204, 13.6], [7.786, 10.341, 16.063], [3.805, 0.849, 16.326], [0.409, 6.428, 17.599], [4.474, 6.841, 15.846], [7.089, 6.71, 15.912], [6.511, 8.538, 16.509], [8.373, 7.004, 18.238], [7.08, 9.755, 14.21], [4.672, 0.112, 14.591], [9.046, 8.703, 16.019], [3.588, 9.243, 16.98], [8.926, 5.292, 16.114], [8.322, 3.217, 13.534], [0.222, 3.629, 14.791], [5.732, 3.253, 13.82], [2.08, 0.774, 15.633]]}, "run_times": ["melt and quench of 2 cells with the learned potential PET-MAD, 64 runs (160 atoms): 1,976 to 4,891 s each on 4 vCPUs (AMD EPYC, Intel Xeon).", "r²SCAN relaxation, 128 runs (160 atoms): 357 to 4,882 s each on 16 vCPUs (AMD EPYC, Intel Xeon).", "HSE06 single point, 4 runs (160 atoms): 571 to 777 s each on 16 vCPUs (AMD EPYC)."]}